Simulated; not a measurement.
{"series": "Se replaced by O, on a monolayer of WSe₂", "what_changes": "the coverage", "about": "These values are gathered from the members' own records, and the series may have further members that aren't given here. A pair of members is compared in the methods that have both. The methods disagree on it if two put it in opposite orders, each by more than any stated margin, and it's otherwise too close to tell if one is within that margin. Signs are counted likewise. A percentage is null where the mean size is within the margin. Agreement between methods doesn't show that they're right.", "quantities": [{"quantity": "the mean energy of Se(surface) + H₂O(g) → O(surface) + H₂Se(g), in eV", "methods_and_checks": ["r²SCAN+rVV10, on the lowest structures that a search on learned potentials and DFT's relaxations found. A mean or a change counts from the starting surface. RPBE, rev-vdW-DF2 and HSE06 are single points on the r²SCAN+rVV10 structures and lattice, and of those only rev-vdW-DF2 has dispersion. The cell keeps the untreated lattice, so a modified layer can be strained. Energies have no zero-point, thermal or spin–orbit terms, and none is a barrier. These values haven't been checked against measurements."], "members": [{"member": "0.7 per nm², or 1/16 for each (1×1) cell of the unreconstructed face", "note": "The added atoms lie on the surface, and break none of its back bonds.", "r²SCAN+rVV10": 1.3, "RPBE": 1.0, "rev-vdW-DF2": 1.22, "HSE06": 1.57}, {"member": "2.7 per nm², or 1/4 for each (1×1) cell of the unreconstructed face", "note": "The added atoms lie on the surface, and break none of its back bonds.", "r²SCAN+rVV10": 1.38, "RPBE": 1.08, "rev-vdW-DF2": 1.29, "HSE06": 1.64}, {"member": "5.3 per nm², or 1/2 for each (1×1) cell of the unreconstructed face", "note": "The added atoms lie on the surface, and break none of its back bonds.", "r²SCAN+rVV10": 1.55, "RPBE": 1.22, "rev-vdW-DF2": 1.44, "HSE06": 1.8}, {"member": "8.0 per nm², or 3/4 for each (1×1) cell of the unreconstructed face", "note": "The added atoms lie on the surface, and break none of its back bonds.", "r²SCAN+rVV10": 1.74, "RPBE": 1.4, "rev-vdW-DF2": 1.61, "HSE06": 1.98}, {"member": "10.6 per nm², or 1 for each (1×1) cell of the unreconstructed face", "note": "The added atoms lie on the surface, and break none of its back bonds. Its top atoms all lie about 1.6 Å to the side of the Se atoms' starting places, and its shortest W–W distance is 2.66 Å, against 3.30 at first, so this is another phase of the sheet. With O in Se's places it lies 0.42 eV a cell higher in r²SCAN+rVV10 (1% of the first reaction's size), but 1.58 lower in RPBE (6%) and 0.97 lower in rev-vdW-DF2 (3%), and in r²SCAN+rVV10 the vacuum level rises by 1.68 eV, against this structure's 0.15.", "r²SCAN+rVV10": 1.89, "RPBE": 1.66, "rev-vdW-DF2": 1.82, "HSE06": 2.11}], "agreement": {"margin": 0.03, "all methods": {"on_each_member's_sign": {"agree": 5, "disagree": 0}, "on_each_pair's_order": {"agree": 10, "disagree": 0}}, "RPBE against r²SCAN+rVV10": {"on_each_member's_sign": {"agree": 5, "disagree": 0}, "on_each_pair's_order": {"agree": 10, "disagree": 0}, "mean_difference": -0.3, "mean_absolute_difference_as_percent_of_the_mean_size": 19.1, "mean_absolute_difference_in_changes_between_members_as_percent_of_their_mean_size": 16.2}, "rev-vdW-DF2 against r²SCAN+rVV10": {"on_each_member's_sign": {"agree": 5, "disagree": 0}, "on_each_pair's_order": {"agree": 10, "disagree": 0}, "mean_difference": -0.096, "mean_absolute_difference_as_percent_of_the_mean_size": 6.1, "mean_absolute_difference_in_changes_between_members_as_percent_of_their_mean_size": 9.7}, "HSE06 against r²SCAN+rVV10": {"on_each_member's_sign": {"agree": 5, "disagree": 0}, "on_each_pair's_order": {"agree": 10, "disagree": 0}, "mean_difference": 0.248, "mean_absolute_difference_as_percent_of_the_mean_size": 15.8, "mean_absolute_difference_in_changes_between_members_as_percent_of_their_mean_size": 7.8}}}, {"quantity": "the rise of the vacuum level over the slab's inside, in eV", "methods_and_checks": ["r²SCAN+rVV10, on the lowest structures that a search on learned potentials and DFT's relaxations found. A mean or a change counts from the starting surface. RPBE, rev-vdW-DF2 and HSE06 are single points on the r²SCAN+rVV10 structures and lattice, and of those only rev-vdW-DF2 has dispersion. The cell keeps the untreated lattice, so a modified layer can be strained. Energies have no zero-point, thermal or spin–orbit terms, and none is a barrier. These values haven't been checked against measurements."], "members": [{"member": "0.7 per nm², or 1/16 for each (1×1) cell of the unreconstructed face", "r²SCAN+rVV10": 0.08, "RPBE": 0.07, "rev-vdW-DF2": 0.07, "HSE06": 0.08}, {"member": "2.7 per nm², or 1/4 for each (1×1) cell of the unreconstructed face", "r²SCAN+rVV10": 0.33, "RPBE": 0.32, "rev-vdW-DF2": 0.32, "HSE06": 0.35}, {"member": "5.3 per nm², or 1/2 for each (1×1) cell of the unreconstructed face", "r²SCAN+rVV10": 0.72, "RPBE": 0.7, "rev-vdW-DF2": 0.7, "HSE06": 0.77}, {"member": "8.0 per nm², or 3/4 for each (1×1) cell of the unreconstructed face", "r²SCAN+rVV10": 1.16, "RPBE": 1.12, "rev-vdW-DF2": 1.14, "HSE06": 1.25}, {"member": "10.6 per nm², or 1 for each (1×1) cell of the unreconstructed face", "note": "Its top atoms all lie about 1.6 Å to the side of the Se atoms' starting places, and its shortest W–W distance is 2.66 Å, against 3.30 at first, so this is another phase of the sheet.", "r²SCAN+rVV10": 0.15, "RPBE": 0.18, "rev-vdW-DF2": 0.28, "HSE06": 0.21}], "agreement": {"margin": 0.03, "all methods": {"on_each_member's_sign": {"agree": 5, "disagree": 0}, "on_each_pair's_order": {"agree": 10, "disagree": 0}}, "RPBE against r²SCAN+rVV10": {"on_each_member's_sign": {"agree": 5, "disagree": 0}, "on_each_pair's_order": {"agree": 10, "disagree": 0}, "mean_difference": -0.01, "mean_absolute_difference_as_percent_of_the_mean_size": 4.5, "mean_absolute_difference_in_changes_between_members_as_percent_of_their_mean_size": 5.5}, "rev-vdW-DF2 against r²SCAN+rVV10": {"on_each_member's_sign": {"agree": 5, "disagree": 0}, "on_each_pair's_order": {"agree": 10, "disagree": 0}, "mean_difference": 0.014, "mean_absolute_difference_as_percent_of_the_mean_size": 7.8, "mean_absolute_difference_in_changes_between_members_as_percent_of_their_mean_size": 11.4}, "HSE06 against r²SCAN+rVV10": {"on_each_member's_sign": {"agree": 5, "disagree": 0}, "on_each_pair's_order": {"agree": 10, "disagree": 0}, "mean_difference": 0.044, "mean_absolute_difference_as_percent_of_the_mean_size": 9.0, "mean_absolute_difference_in_changes_between_members_as_percent_of_their_mean_size": 8.1}}}, {"quantity": "the energy to take off SeO₂(g), in eV", "methods_and_checks": ["r²SCAN+rVV10. Each value is one local removal from the lowest structure that a search found, with ligands from within 5 Å. What stays behind was only relaxed, so a value is an upper bound, and can jump by several eV between members with the atom that was within reach and how well its hole heals. All the methods share those structures, so their agreement doesn't make such a jump a trend in etching. None has been checked against a measurement. RPBE, rev-vdW-DF2 and HSE06 are single points on the r²SCAN+rVV10 structures and lattice, and of those only rev-vdW-DF2 has dispersion. The cell keeps the untreated lattice, so a modified layer can be strained. Energies have no zero-point, thermal or spin–orbit terms, and none is a barrier."], "members": [{"member": "2.7 per nm², or 1/4 for each (1×1) cell of the unreconstructed face", "note": "Bonds cut: 3 Se–W and 6 W–O. It had none of its 2 ligands, and took 2 from other atoms.", "r²SCAN+rVV10": 11.67, "RPBE": 9.23, "rev-vdW-DF2": 10.95, "HSE06": 11.03}, {"member": "5.3 per nm², or 1/2 for each (1×1) cell of the unreconstructed face", "note": "Bonds cut: 3 Se–W and 6 W–O. It had none of its 2 ligands, and took 2 from other atoms.", "r²SCAN+rVV10": 11.91, "RPBE": 9.65, "rev-vdW-DF2": 11.21, "HSE06": 11.26}, {"member": "8.0 per nm², or 3/4 for each (1×1) cell of the unreconstructed face", "note": "Bonds cut: 3 Se–W and 6 W–O. It had none of its 2 ligands, and took 2 from other atoms.", "r²SCAN+rVV10": 11.84, "RPBE": 9.77, "rev-vdW-DF2": 11.13, "HSE06": 11.2}], "agreement": {"margin": 0.03, "all methods": {"on_each_member's_sign": {"agree": 3, "disagree": 0}, "on_each_pair's_order": {"agree": 2, "disagree": 1}}, "RPBE against r²SCAN+rVV10": {"on_each_member's_sign": {"agree": 3, "disagree": 0}, "on_each_pair's_order": {"agree": 2, "disagree": 1}, "mean_difference": -2.26, "mean_absolute_difference_as_percent_of_the_mean_size": 19.1, "mean_absolute_difference_in_changes_between_members_as_percent_of_their_mean_size": 154.2}, "rev-vdW-DF2 against r²SCAN+rVV10": {"on_each_member's_sign": {"agree": 3, "disagree": 0}, "on_each_pair's_order": {"agree": 3, "disagree": 0}, "mean_difference": -0.71, "mean_absolute_difference_as_percent_of_the_mean_size": 6.0, "mean_absolute_difference_in_changes_between_members_as_percent_of_their_mean_size": 8.3}, "HSE06 against r²SCAN+rVV10": {"on_each_member's_sign": {"agree": 3, "disagree": 0}, "on_each_pair's_order": {"agree": 3, "disagree": 0}, "mean_difference": -0.643, "mean_absolute_difference_as_percent_of_the_mean_size": 5.4, "mean_absolute_difference_in_changes_between_members_as_percent_of_their_mean_size": 4.2}}}, {"quantity": "the energy to take off WO₃(g), in eV", "methods_and_checks": ["r²SCAN+rVV10. Each value is one local removal from the lowest structure that a search found, with ligands from within 5 Å. What stays behind was only relaxed, so a value is an upper bound, and can jump by several eV between members with the atom that was within reach and how well its hole heals. All the methods share those structures, so their agreement doesn't make such a jump a trend in etching. None has been checked against a measurement. RPBE, rev-vdW-DF2 and HSE06 are single points on the r²SCAN+rVV10 structures and lattice, and of those only rev-vdW-DF2 has dispersion. The cell keeps the untreated lattice, so a modified layer can be strained. Energies have no zero-point, thermal or spin–orbit terms, and none is a barrier."], "members": [{"member": "5.3 per nm², or 1/2 for each (1×1) cell of the unreconstructed face", "note": "Bonds cut: 7 W–O and 4 Se–W. It had 2 of its 3 ligands, and took 1 from other atoms.", "r²SCAN+rVV10": 12.17, "RPBE": 9.53, "rev-vdW-DF2": 11.45, "HSE06": 11.49}, {"member": "8.0 per nm², or 3/4 for each (1×1) cell of the unreconstructed face", "note": "Bonds cut: 3 Se–W and 6 W–O. It had 3 of its 3 ligands already. Its own record lists a doubt.", "r²SCAN+rVV10": 10.46, "RPBE": 8.34, "rev-vdW-DF2": 10.06, "HSE06": 9.6}, {"member": "10.6 per nm², or 1 for each (1×1) cell of the unreconstructed face", "note": "Bonds cut: 4 W–O and 3 Se–W. It had 3 of its 3 ligands already.", "r²SCAN+rVV10": 9.39, "RPBE": 6.8, "rev-vdW-DF2": 8.55, "HSE06": 8.35}], "agreement": {"margin": 0.03, "all methods": {"on_each_member's_sign": {"agree": 3, "disagree": 0}, "on_each_pair's_order": {"agree": 3, "disagree": 0}}, "RPBE against r²SCAN+rVV10": {"on_each_member's_sign": {"agree": 3, "disagree": 0}, "on_each_pair's_order": {"agree": 3, "disagree": 0}, "mean_difference": -2.45, "mean_absolute_difference_as_percent_of_the_mean_size": 23.0, "mean_absolute_difference_in_changes_between_members_as_percent_of_their_mean_size": 18.7}, "rev-vdW-DF2 against r²SCAN+rVV10": {"on_each_member's_sign": {"agree": 3, "disagree": 0}, "on_each_pair's_order": {"agree": 3, "disagree": 0}, "mean_difference": -0.653, "mean_absolute_difference_as_percent_of_the_mean_size": 6.1, "mean_absolute_difference_in_changes_between_members_as_percent_of_their_mean_size": 15.8}, "HSE06 against r²SCAN+rVV10": {"on_each_member's_sign": {"agree": 3, "disagree": 0}, "on_each_pair's_order": {"agree": 3, "disagree": 0}, "mean_difference": -0.86, "mean_absolute_difference_as_percent_of_the_mean_size": 8.1, "mean_absolute_difference_in_changes_between_members_as_percent_of_their_mean_size": 12.9}}}]}